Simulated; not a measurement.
{"formula": "BaIn2As2", "space_group": "P2/m", "property": "Seebeck coefficient against doping and temperature", "of": {"carriers": "electrons"}, "method": {"name": "Boltzmann equation at a constant relaxation time, on r²SCAN's bands with spin–orbit coupling and without rVV10", "program": "The DFT code and BoltzTraP2 26.3.1", "known_error": "In our tests on 18 doped crystals with gaps under 1 eV in r²SCAN, it missed 76 measured coefficients by 24 μV/K in the median, and nine in ten by under 100. Our checks add no k-points between the lines that a note describes, so a value can occasionally be off by several times what they show, above all where many bands cross near an edge, as in a supercell."}, "notes": ["Each mass is that of one parabolic band with as many electrons and the same conductivity or Seebeck coefficient. Those are of the electrons alone, and count the undoped crystal's own among them.", "The values without an axis are for grains of all orientations side by side. In so low a symmetry the axes are the conductivity's principal ones, which are found anew at each doping and temperature.", "While one sign of carrier conducts, the coefficient depends on how the relaxation time changes with energy, and not on its length. The second set of values has scattering in proportion to the density of states, which in doped crystals missed measurements by more, nearly always falling short, and sometimes had the wrong sign.", "Doping only moves the Fermi level in the static crystal's bands, which is crude at 10²¹ per cm³. Phonon drag and polarons are left out, and whether the crystal can be so doped or so heated isn't calculated."], "caution": "Some of these results are doubtful; see the notes after them.", "structure": {"cell": {"a": 10.304, "b": 4.31, "c": 13.369, "beta": 95.61}, "sites": [["Ba", "1a", 0, 0, 0], ["Ba", "1g", 0.5, 0, 0.5], ["Ba", "2n", 0.1855, 0.5, 0.2859], ["In", "2m", 0.1157, 0, 0.569], ["In", "2m", 0.3936, 0, 0.0582], ["In", "2n", 0.2023, 0.5, 0.833], ["In", "2n", 0.4125, 0.5, 0.7231], ["As", "2m", 0.0558, 0, 0.7639], ["As", "2m", 0.4274, 0, 0.2611], ["As", "2n", 0.2333, 0.5, 0.0347], ["As", "2n", 0.2702, 0.5, 0.5376]], "relaxed_in": "r²SCAN+rVV10", "starting_structure": "a calculated one from the Open Quantum Materials Database"}, "values": {"net_doping_per_cm3": [1e+18, 1e+19, 1e+20, 1e+21], "seebeck_coefficient_microvolt_per_K": {"300 K": [-240, -91, -41, null], "600 K": [-340, -170, -86, null], "900 K": [-261, -243, -138, null]}, "seebeck_coefficient_with_scattering_by_density_of_states_microvolt_per_K": {"300 K": [-183, -43, 7, null], "600 K": [-268, -94, 10, null], "900 K": [-270, -143, -8, null]}, "seebeck_coefficient_by_axis_microvolt_per_K": {"best conducting": {"300 K": [-245, -96, -40, null], "600 K": [-349, -177, -89, null], "900 K": [-314, -254, -145, null]}, "second": {"300 K": [-238, -89, -37, null], "600 K": [-333, -164, -71, null], "900 K": [-201, -225, -109, null]}, "third": {"300 K": [-230, -82, -58, null], "600 K": [-329, -164, -115, null], "900 K": [-276, -258, -181, null]}}, "conductivity_over_relaxation_time_1e18_per_ohm_m_s": {"300 K": [0.21, 1.8, 10, null], "600 K": [0.18, 1.6, 9.8, null], "900 K": [0.26, 1.3, 8.6, null]}, "conductivity_over_relaxation_time_by_axis_1e18_per_ohm_m_s": {"best conducting": {"300 K": [0.27, 2.4, 16, null], "600 K": [0.24, 2.2, 15, null], "900 K": [0.34, 1.9, 13, null]}, "second": {"300 K": [0.26, 2.2, 12, null], "600 K": [0.22, 1.9, 11, null], "900 K": [0.32, 1.5, 9.0, null]}, "third": {"300 K": [0.092, 0.71, 3.8, null], "600 K": [0.072, 0.61, 3.9, null], "900 K": [0.1, 0.52, 3.8, null]}}, "undoped_seebeck_coefficient_microvolt_per_K": {"300 K": -381, "600 K": -220, "900 K": -154}, "undoped_seebeck_coefficient_with_scattering_by_density_of_states_microvolt_per_K": {"300 K": -775, "600 K": -413, "900 K": -279}, "undoped_seebeck_coefficient_by_axis_microvolt_per_K": {"best conducting": {"300 K": -146, "600 K": -102, "900 K": -56}, "second": {"300 K": -643, "600 K": -339, "900 K": -243}, "third": {"300 K": -511, "600 K": -275, "900 K": -207}}, "undoped_conductivity_over_relaxation_time_1e18_per_ohm_m_s": {"300 K": 6.9e-05, "600 K": 0.023, "900 K": 0.19}, "undoped_conductivity_over_relaxation_time_by_axis_1e18_per_ohm_m_s": {"best conducting": {"300 K": 0.0001, "600 K": 0.031, "900 K": 0.26}, "second": {"300 K": 7.5e-05, "600 K": 0.027, "900 K": 0.24}, "third": {"300 K": 3.1e-05, "600 K": 0.0092, "900 K": 0.077}}, "undoped_carriers_of_each_sign_per_cm3": {"300 K": 230000000000000.0, "600 K": 9.3e+16, "900 K": 1e+18}, "fermi_level_above_the_conduction_band_bottom_eV": {"300 K": [0.0, 0.11, 0.34, null], "600 K": [-0.07, 0.08, 0.32, null], "900 K": [-0.14, 0.02, 0.27, null]}, "conductivity_mass_in_electron_masses": {"300 K": [0.13, 0.16, 0.27, null], "600 K": [0.16, 0.18, 0.29, null], "900 K": [0.2, 0.22, 0.33, null]}, "seebeck_mass_in_electron_masses": {"300 K": [0.13, 0.15, 0.29, null], "600 K": [0.16, 0.17, 0.32, null], "900 K": [0.2, 0.22, 0.39, null]}, "highest_power_factor_over_relaxation_time_1e10_W_per_m_K2_s": {"300 K": 3.7, "600 K": 16, "900 K": 34}, "doping_at_that_power_factor_per_cm3": {"300 K": 3e+20, "600 K": 4e+20, "900 K": 6e+20}, "seebeck_coefficient_at_that_power_factor_microvolt_per_K": {"300 K": -40, "600 K": -79, "900 K": -108}, "with_a_coefficient_of_at_least_100_microvolt_per_K": {"highest_power_factor_over_relaxation_time_1e10_W_per_m_K2_s": {"300 K": 1.6, "600 K": 5.6}, "doping_at_that_power_factor_per_cm3": {"300 K": 5e+18, "600 K": 5e+19}, "seebeck_coefficient_at_that_power_factor_microvolt_per_K": {"300 K": -127, "600 K": -100}}, "gap_of_these_bands_eV": 0.49}, "ground_state": {"method": "r²SCAN+rVV10", "program": "dft", "energy_above_hull_meV_per_atom": 0, "magnetic_order": "none"}, "notes_on_the_results": {"notes": ["The undoped crystal's own electrons and holes change the coefficient by 10 μV/K or more up to 10¹⁸ per cm³ at 900 K, and the second set's often at heavier doping and lower temperature too. Those values hang on the gap, and on giving electrons and holes the same relaxation time. r²SCAN usually makes a gap too narrow. HSE06 gives these bands a gap of 0.67 eV.", "The bands have a gap of 0.49 eV, against a gap of 0.50 eV without spin–orbit coupling.", "The sums count the calculated bands' states within 1.2 eV of the band edges, with BoltzTraP2's limit on the Fermi function's argument (fd._FD_XMAX) set to 60. For the second set, our script finds the mean squared velocity at each energy in bins of 0.005 meV, on up to eight randomly shifted k-meshes.", "BoltzTraP2 interpolated the bands from 951 k-points that symmetry leaves distinct, and misses further points near the edges by about 1 meV. The crystal's lattice planes lie up to 13.3 Å apart, so each k-point near a band edge was put on a line of 16 across the zone, at right angles to those planes. As a check, the sums were repeated with lines of half as many, and with a Fourier series that is smoother from one line to the next, each time with other random shifts. That changes the given tables of Seebeck coefficients and conductivities by 1% or less, with a coefficient's size taken as at least 86 μV/K and at most 500.", "The undoped values hang on the gap, and the coefficient above all on the assumption that electrons and holes have the same relaxation time. At 300 and 600 K they hold only for a perfect crystal, since a real one's defects can outnumber so few carriers.", "A null Seebeck coefficient at one doping is where the Fermi level would lie over 0.5 eV beyond the gap, which wasn't calculated.", "The highest power factor is sought among the dopings of 10¹⁷ to 10²¹ per cm³ that give the coefficient the carriers' own sign, and leave the Fermi level within 0.5 eV of the gap. At 300, 600 and 900 K it is still rising at one of those limits. At 300 and 600 K its coefficient is under 100 μV/K in size, so the carriers' own conduction of heat would leave a poor thermoelectric.", "The remaining notes are on the crystal's structure and ground state.", "In r²SCAN+rVV10, a gap as narrow as this crystal's is often half the real one, or less."]}, "run_times": {"this_property": ["r²SCAN single point (20 atoms, 20 k-points): 22 s on 4 vCPUs (AMD EPYC).", "r²SCAN single point (20 atoms, 72 k-points): 13 s on 16 vCPUs (AMD EPYC).", "r²SCAN single point with band energies, 2 runs (20 atoms, 48 k-points): 15 s (bands at 17 k-points) and 23 s (bands at 83 k-points) on 16 vCPUs (AMD EPYC).", "r²SCAN+SOC single point with band energies, 4 runs (20 atoms, 36 k-points): from 49 s (bands at 25 k-points) to 3.0 min (bands at 113 k-points) on 16 vCPUs (AMD EPYC), summing to 7.2 min.", "r²SCAN+SOC single point with band energies, 5 runs (20 atoms, 36 k-points): from 3.0 min to 3.5 min (both of those: bands at 141 k-points) on 16 vCPUs (Intel Xeon), summing to 16 min.", "BoltzTraP2, band interpolation and Boltzmann transport, 3 runs (20 atoms, 14 bands): from 16 s (563 irreducible k-points) to 24 s (951 irreducible k-points) on 4 vCPUs (AMD EPYC), summing to 60 s.", "Together these used 6.6 vCPU-hours."]}}